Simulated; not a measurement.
{"step": "TaF3* → TaF2* + F*", "face": "TaSi₂(10-12)", "about": "Part of a network of reactions for the thermal atomic layer deposition of TaSi2 on itself. The slab was cut from the crystal at rev-vdW-DF2's lattice (a = 4.800, c = 6.586 Å), and is 7.6 Å thick, with its lowest 52% of atoms held and Si outermost. In rev-vdW-DF2 it had the lowest surface energy of 24 endings of 6 low-index faces that aren't polar, each in its smallest cell, at chemical potentials midway between those of the film's equilibria with its two neighbouring solids. In rev-vdW-DF2's tests of this slab with Cl, CO and an adatom, a finer k-mesh than the energies' moved an energy of adsorption by up to 0.009 eV (0.6%), a wider cell (where the site was the same) by 0.01 eV (0.7%), and more held layers by 0.06 eV (3.8%), where the percentages are of those energies' mean size.", "method": "Plane-wave PAW DFT in our DFT code. rev-vdW-DF2 made the structures and vibrations, from starts that learned potentials proposed, and r²SCAN+rVV10, optB88-vdW and RPBE are single points on those structures. optB88-vdW is close kin to rev-vdW-DF2, so their agreement shows little, and RPBE has no dispersion, so it binds large fragments too weakly. A star marks what is adsorbed. Each fragment is alone in its cell on a clean face, where a film that grows is crowded and rough. Energies are electronic, with no zero-point energy unless they say so. The slab is Ta27Si60, with its lowest 45 atoms held, in a cell of 1.53 nm² by 22.5 Å, with a dipole correction. Its k-mesh is 2×2 shifted for structures and 3×3 shifted for energies, which are extrapolated from a Gaussian smearing of 0.2 eV. Each energy had a search for lower electronic states. rev-vdW-DF2's also tested for a magnet, and the other methods have spin only where it found one. Wavenumbers are with the slab held still, so by the reduced mass the stretch of a bond to one of its atoms is too low, by up to about half where that atom is much the lighter. Reactants and products are each at their lowest found, and apart, from runs that aren't among those timed here. Free molecules and solids were relaxed in rev-vdW-DF2 too, in cells and meshes of their own, and each method has one cutoff for them and the slab. Atoms count as bonded within 1.22 times the sum of their covalent radii plus 0.1 Å, and hollows of different stacking aren't told apart.", "search": "The learned potential PET-MAD began 18 scans and 40 guesses with the bonds half made, and refined the lowest, which it also tried at 24 other places. Another learned potential climbed from 32 copies of the lowest tops. DFT tried 3 of the lowest paths, and a lower one may exist. Moves between sites and conformers are taken to be faster than the step. One calculator jumped between all these structures, which is the likely cause of any warning on its trajectory's energy.", "known_errors": ["Against 15 barriers of small molecules on Ru, Rh, Ir and NiAl, derived from measurements (three are those of functionals that match molecular beams, one of them RPBE), the mean absolute error was 0.41 eV (46% of the mean size) in rev-vdW-DF2, 0.50 (55%) in r²SCAN+rVV10, 0.35 (39%) in optB88-vdW and 0.16 (18%) in RPBE. On average rev-vdW-DF2 put the 7 from the gas 0.56 eV (77%) too low, the 5 splittings on the surface 0.29 eV (31%) too low and the 3 recombinations 0.28 eV (22%) too high. In rev-vdW-DF2, 29 differences between them of over 0.2 eV (0.87 on average) were 58% off, and 86% had the right sign. So rev-vdW-DF2 missed our pass mark (0.2 eV and 25%, with differences under 50% off and 85% right in sign). RPBE met it. Trends between faces are barely tested. No measured case had a halogen, a precursor or a large ligand, or was on Mo or a silicide.", "In all 26 whole reactions that were checked against tabulated enthalpies (of metal halides, carbonyls and RuO₄), all four methods put the way from the gaseous precursor to the film too far uphill, by a mean 1.6 to 1.9 eV a molecule (47% to 57% of the mean size). Their spread doesn't show this error, and how it's shared among the steps is unknown.", "A random 162 steps were searched again on PET-MAD alone, about three times as hard and from another seed. In rev-vdW-DF2 its top was over 0.1 eV lower (about 14% of a typical barrier) in 24, and that much higher in 11. Only 10 of the lower ones were converged saddles that lead to the products, and those were at most 0.5 eV lower.", "As a test of the program alone, VASP made r²SCAN+rVV10 single points on the same structures for 1099 steps of smaller fragments without spin. Its barriers differed from our DFT code's by a mean 0.004 eV (0.6% of their mean size), and by at most 0.03."], "outcome": "The top is a saddle that was converged on DFT's forces, with a negative curvature along its mode. DFT relaxations from its two sides gave the structures before and after it. Those could stop at 0.05 eV/Å, so either may be a shelf and no true minimum.", "top_above_the_reactants_eV": {"r²SCAN+rVV10": 0.58, "optB88-vdW": 0.54, "RPBE": 0.38}, "top_above_the_free_molecule_eV": {"r²SCAN+rVV10": -2.86, "optB88-vdW": -2.49, "RPBE": -1.83, "signs": "agree"}, "reaction_energy_eV": {"rev-vdW-DF2": -0.16, "r²SCAN+rVV10": -0.12, "optB88-vdW": -0.13, "RPBE": -0.41, "range": "0.29 eV, 141% of their mean size (0.04 eV without RPBE)", "signs": "agree"}, "rates": {"about": "By transition-state theory, at kT/h over the highest in free energy of the top and the two sides, with no tunnelling, diffusion or count of equivalent paths. Where two fragments meet, a constant is per site, and is to be multiplied by both coverages. The adsorbate's atoms vibrate harmonically on a rigid slab, with imaginary modes and those under 50 cm⁻¹ raised to that, which understates the entropy of what is loosely bound.", "°C": [200, 300, 400], "forward": {"rev-vdW-DF2_zero_point_change_to_the_top_eV": -0.03, "rev-vdW-DF2_prefactor_over_the_top_at_300_°C_per_s": "1.4e+13", "log10_rate_constant_per_s": {"rev-vdW-DF2": [8.0, 8.9, 9.6], "r²SCAN+rVV10": [7.2, 8.3, 9.0], "optB88-vdW": [7.6, 8.6, 9.3], "RPBE": [9.3, 10.0, 10.5], "range": [2.1, 1.7, 1.5], "range_without_RPBE": [0.8, 0.6, 0.6]}}, "backward": {"rev-vdW-DF2_zero_point_change_to_the_top_eV": -0.02, "rev-vdW-DF2_prefactor_over_the_top_at_300_°C_per_s": "3.6e+12", "log10_rate_constant_per_s": {"rev-vdW-DF2": [5.6, 6.8, 7.7], "r²SCAN+rVV10": [5.2, 6.5, 7.4], "optB88-vdW": [5.5, 6.8, 7.7], "RPBE": [4.2, 5.7, 6.7], "range": [1.4, 1.1, 1.0], "range_without_RPBE": [0.4, 0.3, 0.3]}}, "from_the_gas": {"about": "Of an ideal gas that is trapped at every collision, and then either leaves or takes this step, on 15 sites a nm².", "collisions_per_site_and_s_at_10_Pa": [5200.0, 4800.0, 4400.0], "log10_chance_per_collision": {"rev-vdW-DF2": [0.0, 0.0, 0.0], "r²SCAN+rVV10": [0.0, 0.0, 0.0], "optB88-vdW": [0.0, 0.0, 0.0], "RPBE": [0.0, 0.0, 0.0], "range": [0.0, 0.0, 0.0], "range_without_RPBE": [0.0, 0.0, 0.0]}}}, "in_rev-vdW-DF2": {"apart": {"TaF3*": "Ta to 4 Si and 1 Ta; F to 1 Ta", "TaF2*": "Ta to 5 Si and 2 Ta", "F*": "F to 1 Si"}, "along_the_path": {"before": {"eV_against_the_top_on_the_structures_mesh": -0.29, "parting_Ta1–F4_Å": 2.1, "bonded": "Ta to 4 Si and 2 Ta; F to 1 Ta"}, "top": {"eV_against_the_top_on_the_structures_mesh": 0.0, "parting_Ta1–F4_Å": 3.58, "bonded": "Ta to 4 Si and 2 Ta; F to 1 Ta"}, "after": {"eV_against_the_top_on_the_structures_mesh": -0.56, "parting_Ta1–F4_Å": 4.38, "bonded": "Ta to 5 Si and 2 Ta; F to 1 Si and 1 Ta"}}, "at_the_top": {"bonds_to_the_slab_Å": {"Ta1–Si(s)": [2.6, 2.67, 2.7, 2.82], "Ta1–Ta(s)": [3.19, 3.39], "F4–Ta(s)": [2.0]}, "own_bonds_Å": {"Ta1–F2": 1.89, "Ta1–F3": 1.9}, "bader_charge_e": -0.24, "bader_charges_e": {"Ta1": 1.77, "F2": -0.65, "F3": -0.66, "F4": -0.71}, "work_function_eV": {"clean": 4.94, "with_it": 5.33}, "d_band_centre_of_the_bonded_atoms_when_clean_eV": 0.62, "largest_move_of_a_slab_atom_Å": 0.21, "wavenumbers_cm-1": "75i 49 77 97 104 122 129 164 209 461 588 611", "structure_Å": "Ta1 0.00 0.00 1.10; F2 0.32 1.20 2.53; F3 -0.05 -1.47 2.30; F4 -3.41 -1.09 1.28; Si(s) -0.33 -0.08 -1.57; Ta(s) 0.46 2.49 -0.83; Ta(s) -2.74 -1.05 -0.60; Si(s) 1.53 -1.62 -0.64; Si(s) 2.27 0.78 -0.06; Si(s) -1.90 1.44 0.06"}}, "notes": ["No barrier was sought between the gas and its adsorbed state."], "run_times": ["a search for a fragment's poses with the learned potential PET-MAD (91 atoms): 457 s on 16 vCPUs (AMD EPYC).", "a search for a step's saddles with the learned potential PET-MAD (91 atoms): 1,081 s on 16 vCPUs (AMD EPYC).", "rev-vdW-DF2 search for a saddle and its ends in our DFT code, with the learned potential PET-MAD choosing the steps (91 atoms): 1,327 s on 16 vCPUs (AMD EPYC).", "rev-vdW-DF2 relaxation of a slab in our DFT code (87 atoms): 36 s on 16 vCPUs (AMD EPYC).", "rev-vdW-DF2 single point on a slab in our DFT code, with a search for lower electronic states, 3 runs (87 to 91 atoms): 24 to 420 s each on 16 vCPUs (AMD EPYC).", "r²SCAN+rVV10 single point on a slab in our DFT code, with a search for lower electronic states, 2 runs (87 to 91 atoms): 109 to 234 s each on 16 vCPUs (AMD EPYC).", "optB88-vdW single point on a slab in our DFT code, with a search for lower electronic states, 2 runs (87 to 91 atoms): 45 to 79 s each on 16 vCPUs (AMD EPYC).", "RPBE single point on a slab in our DFT code, with a search for lower electronic states, 2 runs (87 to 91 atoms): 39 to 71 s each on 16 vCPUs (AMD EPYC).", "searches for saddles and their ends with a learned potential, and not DFT (91 atoms): 24 s on one shared H100.", "rev-vdW-DF2 force constants of an adsorbate by finite differences in our DFT code (91 atoms): 457 s on 16 vCPUs (AMD EPYC)."]}